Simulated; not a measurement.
{"formula": "Rb2Y2SeS3", "space_group": "P3m1", "property": "band gap", "method": {"name": "HSE06, without phonons or spin–orbit coupling, but for the values that name the coupling", "program": "dft", "known_error": "In our tests on 150 semiconductors to which it gave 1 to 4 eV, HSE06 missed the measured gap by 0.3 eV on average, and was up to about 1 eV too narrow in ionic ones."}, "notes": ["The change that spin–orbit coupling makes to the gap is from HSE06 made self-consistent with it.", "In our tests on 16 gaps under 4 eV, HSE06 with the coupling was 0.2 eV narrower than measured on average, and it can be 1 eV narrower in an ionic crystal."], "values": {"band_gap_eV": 2.89, "gap_type": "indirect", "valence_top_at": "Γ", "conduction_bottom_at": "M", "least_direct_gap_eV": 3.67, "least_direct_gap_at": "M", "band_gap_with_spin_orbit_eV": 2.77, "least_direct_gap_with_spin_orbit_eV": 3.63}, "structure": {"cell": {"a": 4.078, "c": 15.388}, "sites": [["Rb", "1a", 0, 0, 0], ["Rb", "1b", "1/3", "2/3", 0.4923], ["Y", "1c", "2/3", "1/3", 0.246], ["Y", "1c", "2/3", "1/3", 0.7541], ["Se", "1a", 0, 0, 0.6489], ["S", "1a", 0, 0, 0.3411], ["S", "1b", "1/3", "2/3", 0.1507], ["S", "1b", "1/3", "2/3", 0.8486]], "relaxed_in": "r²SCAN+rVV10", "starting_structure": "a calculated one from the Open Quantum Materials Database"}, "ground_state": {"method": "r²SCAN+rVV10", "program": "dft", "energy_above_hull_meV_per_atom": 5, "band_gap_eV": 2.34, "magnetic_order": "none"}, "run_times": {"this_property": ["HSE06 single point (8 atoms, 72 k-points): 16 s on 16 vCPUs (Intel Xeon).", "r²SCAN+SOC single point with band energies (8 atoms, 36 k-points, with a search for the band edges over many further k-points): 14 s on 16 vCPUs (Intel Xeon).", "HSE06+SOC single point (8 atoms, 72 k-points): 3.1 min on 16 vCPUs (Intel Xeon).", "r²SCAN single point, 2 runs (8 atoms): 8 s (72 k-points) and 13 s (225 k-points) on 4 vCPUs (Intel Xeon).", "r²SCAN single point with band energies, 2 runs (8 atoms, 72 k-points): 10 s (bands at 11 k-points) and 14 s (bands at 59 k-points) on 4 vCPUs (Intel Xeon).", "Together these used 60 vCPU-minutes."]}}